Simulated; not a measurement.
{"formula": "Pt9Zn2In", "space_group": "P4/mmm", "property": "Bader charges", "method": {"name": "r²SCAN, with Bader's analysis of the density", "program": "our DFT code", "known_error": "In our tests on over 100 crystals, our DFT code's and VASP's mean charges of an element differed by 0.01 e in the median, and by about 0.3 e at most, in perchlorates, where our DFT code's match a calculation with all the electrons."}, "notes": ["Sites are numbered by element in the order of the structure's list, and are given only where an element's atoms differ by 0.05 e or more.", "A Bader charge is not an oxidation state: in a salt it's usually smaller, and in an alloy it also counts how the atoms share the space.", "Our own script averages the atoms' charges, and gives any maximum of the density on a bond between two like atoms of a non-metal or metalloid to those atoms.", "Electrons between the atoms, as in an electride, count as an atom's unless the density has a maximum there.", "The values leave out spin–orbit coupling."], "values": {"mean_charges_e": {"Pt": -0.31, "Zn": 0.81, "In": 1.15}, "charges_of_unlike_sites_e": {"Pt1": -0.44, "Pt2": -0.27, "Pt3": -0.25, "Pt4": -0.32}, "mean_basin_volumes_Å3": {"Pt": 16.8, "Zn": 9.8, "In": 12.6}}, "structure": {"cell": {"a": 3.936, "c": 11.809}, "sites": [["Pt", "1a", 0, 0, 0], ["Pt", "2e", 0, 0.5, 0.5], ["Pt", "2g", 0, 0, 0.3374], ["Pt", "4i", 0, 0.5, 0.1753], ["Zn", "2h", 0.5, 0.5, 0.3375], ["In", "1c", 0.5, 0.5, 0]], "relaxed_in": "r²SCAN", "starting_structure": "a calculated one from the Alexandria database"}, "ground_state": {"method": "r²SCAN", "program": "our DFT code", "energy_above_hull_meV_per_atom": 6, "magnetic_order": "none"}, "run_times": {"this_property": ["Our DFT code, r²SCAN single point with Bader charges (12 atoms, 486 k-points): 29 s on 4 vCPUs (AMD EPYC)."]}}